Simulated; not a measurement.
{"formula": "Fe(NH3)2PO4", "space_group": "Pnma", "property": "relaxed structure and formation energy", "method": {"name": "r²SCAN+U (U = 2.5 eV on Fe)", "program": "dft", "known_error": "On oxides and halides with a U in our tests, it missed measured formation enthalpies by 0.03 eV per atom and volumes by 1% on average. Its competing phases and elements may have used one too. Put on one zero, their energies agreed within 0.13 meV per atom in nine of ten, but about one magnetic run in fifty ended in another state."}, "notes": ["A learned potential took the relaxation's first steps, and DFT finished it. No distortion of lower symmetry was looked for, except any that an order of spins or orbitals brings, so the crystal may be unstable against one.", "The hull is built from a list of measured and predicted phases of these elements, in the same method. Most of those were relaxed by a learned potential and then loosely by DFT, which in a few left the potential's cell as it was.", "The energies of the metals with a U, and of O₂, F₂ and Cl₂, each have a shift that is fitted to measured formation enthalpies.", "The formation energy leaves out zero-point energy, which matters with so much hydrogen, and in our tests those of compounds rich in N–H bonds lay 0.06 to 0.19 eV per atom below their measured enthalpies.", "A label such as O1 counts that element's sites, in the structure's order.", "Its gap is called direct or indirect in the zone of the magnetic cell, which is twice as large as the crystal's primitive cell and folds its bands.", "In our tests on oxides, the gap in r²SCAN with a U missed measured ones by 0.5 eV on average, and was about as often too wide as too narrow.", "r²SCAN+U can choose the wrong magnetic order, or give one to a crystal that really has none."], "structure": {"cell": {"a": 10.237, "b": 6.389, "c": 7.533}, "sites": [["Fe", "4c", 0.1561, 0.25, 0.0917], ["P", "4c", 0.3395, 0.25, 0.4597], ["O", "4c", 0.2173, 0.25, 0.3414], ["O", "4c", 0.4638, 0.25, 0.3425], ["O", "8d", 0.1619, 0.5592, 0.0842], ["N", "4c", 0.0993, 0.25, 0.814], ["N", "4c", 0.3517, 0.25, 0.9853], ["H", "4c", 0.1763, 0.25, 0.729], ["H", "4c", 0.4172, 0.25, 0.0875], ["H", "8d", 0.0437, 0.1211, 0.7908], ["H", "8d", 0.1353, 0.6212, 0.4081]], "relaxed_in": "r²SCAN+U (U = 2.5 eV on Fe)", "before_relaxation": {"source": "a calculated one from the Materials Project", "space_group": "Pnma", "cell": {"a": 10.239, "b": 6.453, "c": 7.698}, "sites": [["Fe", "4c", 0.1593, 0.25, 0.0885], ["P", "4c", 0.3389, 0.25, 0.4573], ["O", "4c", 0.2186, 0.25, 0.3356], ["O", "4c", 0.4666, 0.25, 0.346], ["O", "8d", 0.1653, 0.5596, 0.0799], ["N", "4c", 0.1026, 0.25, 0.8148], ["N", "4c", 0.3582, 0.25, 0.9877], ["H", "4c", 0.1799, 0.25, 0.7301], ["H", "4c", 0.425, 0.25, 0.0872], ["H", "8d", 0.0466, 0.1215, 0.7919], ["H", "8d", 0.1292, 0.6217, 0.4114]]}}, "values": {"formation_energy_eV_per_atom": -1.205, "energy_above_hull_meV_per_atom": 0, "band_gap_eV": 3.03, "gap_is_direct": true, "least_direct_gap_eV": 3.03, "density_g_per_cm3": 2.49, "volume_Å3_per_atom": 8.8, "magnetic_order": "antiferromagnetic", "kind_of_order_is_decided_in_this_method": true, "net_moment_μB_per_formula_unit": 0.0, "dimensions_of_bonding": 3, "is_polar": false, "nearest_neighbours_Å": {"N–H": 1.02, "P–O": 1.54, "Fe–O": 1.98}, "neighbours": {"Fe": "4 O (3 at 1.98 and 1 at 2.03 Å) and 2 N at 2.16 and 2.17 Å [FeO₄N₂ octahedron, angles 84 to 94°]", "P": "4 O (3 at 1.54 and 1 at 1.55 Å)", "O1, O2 and O3": "1 P at 1.54 to 1.55 Å and 1 Fe at 1.98 to 2.03 Å (P–O–Fe 131 to 144°)", "N1 and N2": "3 H at 1.02 Å and 1 Fe at 2.16 to 2.17 Å", "H1": "1 N at 1.02 Å, facing 2 O at 2.33 Å (N–H···O 148°)", "H2": "1 N at 1.02 Å, facing 1 O at 1.98 Å (N–H···O 153°)", "H3 and H4": "1 N at 1.02 Å, facing 1 O at 2.34 to 2.49 Å (N–H···O 125 to 133°)"}, "lowest_mixture_of_other_formulas": [{"formula": "(NH4)7(HPO4)2(PO4)", "space_group": "P2_1", "share_of_atoms": 0.413, "formation_energy_eV_per_atom": -1.054, "structure_is_from": "the Materials Project"}, {"formula": "Fe3(PO4)2", "space_group": "P2_1/c", "share_of_atoms": 0.309, "formation_energy_eV_per_atom": -2.156, "structure_is_from": "the Materials Project"}, {"formula": "NH3", "space_group": "P2_13", "share_of_atoms": 0.254, "formation_energy_eV_per_atom": -0.34, "structure_is_from": "the Materials Project"}, {"formula": "N2", "share_of_atoms": 0.024}], "energy_above_that_mixture_meV_per_atom": -17}, "notes_on_the_results": {"notes": ["Through its 4 O and 2 N, Fe shares corners with 4 P. Through its 4 O, P shares corners with 4 Fe.", "The formation energy is relative to Fe's fitted energy, black P (measured enthalpies usually start from red P or else from white P, which lies higher), O₂'s fitted energy, N₂ molecules and H₂ molecules.", "Another structure of this formula, one from the Materials Project in space group P2_1/c, lies 2 meV per atom below the crystal, which counts as a tie, and has nearly the same volume.", "Occupations of the d shells' natural orbitals, out of 1 for each spin, with U = 2.5 eV on Fe: Fe, majority 1.00 × 3, 0.99 × 2 and minority 0.26, 0.23, 0.09, 0.08, 0.06."]}, "run_times": {"relaxation_and_ground_state": ["The learned potential PET-OMat, first guess at the structure, which DFT may not use (56 atoms): 13 s on 4 vCPUs (AMD EPYC).", "r²SCAN+U single point, 19 runs (spin-polarised): from 12 s (56 atoms, 24 k-points, light settings) to 57 s (112 atoms, 16 k-points, light settings) on 16 vCPUs (AMD EPYC), summing to 8.2 min.", "r²SCAN+U single point (56 atoms, 24 k-points, light settings): 22 s on 4 vCPUs (AMD EPYC).", "r²SCAN+U relaxation, 2 runs (56 atoms, spin-polarised): 28 s (24 k-points, 6 steps) and 77 s (54 k-points, 9 steps) on 16 vCPUs (AMD EPYC).", "r²SCAN+U search for the lowest filling of the orbitals (56 atoms, 8 k-points, spin-polarised, light settings): 66 s on 4 vCPUs (AMD EPYC).", "r²SCAN+U single point with band energies, 2 runs (112 atoms, 48 k-points, spin-polarised): 71 s (bands at 11 k-points) and 2.1 min (bands at 51 k-points) on 16 vCPUs (AMD EPYC).", "Together these used 3.6 vCPU-hours."]}}